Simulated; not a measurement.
{"formula": "CuAlS2", "space_group": "I-42d", "property": "the gap in a hybrid that is tuned to an exact condition in this crystal", "method": {"name": "an optimally tuned hybrid, starting from the crystal as relaxed in r²SCAN", "program": "Our DFT code; Quantum ESPRESSO 7.5 and the patched development version 8.0dev_s227 for the tuning; Wannier90 4.0.3", "run_in": "an optimally tuned hybrid with spin–orbit coupling", "in_general": "It is a PBE-based variant of Wing et al.'s hybrid (arXiv:2012.03278). Exact exchange has a share 1/ε∞ at long range. At short range it is tuned until removing an electron from a valence Wannier function costs its level's depth. Elements beyond Ni bring spin–orbit coupling. On 16 simple solids' measured cells, ours missed measured gaps by 0.13 eV on average, 0.4 at worst, allowing for omitted zero-point motion. Quantum ESPRESSO gives the energies, Wannier90 the function, pydefect the images' term and our DFT code the bands. Our own scripts find the share and the function's level and spread, and take spin–orbit coupling and off-mesh edges from a simpler hybrid.", "caveats": ["With r²SCAN's permittivity in place of a hybrid's, this version's gaps lay 0.1 eV under the published method's on average in 16 solids, and 0.3 eV under at most."]}, "notes": ["The crystal as relaxed in r²SCAN was calculated, with no atom moved, in a hybrid based on PBE whose share of exact exchange changes smoothly with the distance between electrons, from one value to another, and is half-way at 1.3 Å. That distance, set by a range parameter of 0.2 per bohr, is held fixed. Quantum ESPRESSO and Wannier90 tuned the share, and our DFT code gave the bands.", "The share at short range was tuned on a Wannier function of the topmost isolated valence bands (5 per formula unit), the one whose mean level was highest in a first trial. Its centre is at Cu, and its spread is 3.10 Å²."], "structure": {"cell": {"a": 5.294, "c": 10.478}, "sites": [["Cu", "4a", 0, 0, 0], ["Al", "4b", 0, 0, 0.5], ["S", "8d", 0.2568, 0.25, 0.125]], "relaxed_in": "r²SCAN", "starting_structure": "a measured one from the Crystallography Open Database"}, "values": {"band_gap_by_the_optimally_tuned_hybrid_in_eV": 3.53, "excess_of_the_least_direct_gap_over_the_band_gap_by_the_optimally_tuned_hybrid_in_eV": 0, "tuned_share_of_exact_exchange_at_short_range_in_%": 25.9, "spread_of_the_Wannier_function_that_it's_tuned_on_in_Å²": 3.1}, "notes_on_the_results": {"notes": ["At long range the share is 16.7%, the inverse of the electronic permittivity, which by perturbation theory in r²SCAN is 6.00, the mean of the principal values 5.93, 6.03 and 6.03.", "In exact theory, taking an electron out of the highest filled level costs just that level's depth. A solid's bands are too spread out to show whether a hybrid obeys this, so it is asked of the function. In a cell of 40 atoms, with 0.38 eV added for the hole's periodic images, taking the electron out cost 0.11 eV more than the depth at a share of 23%, and 0.04 eV less than the depth at a share of 27%. A straight line through those gives the tuned share, 25.9%. An error of a tenth in the images' term would move that by 1.0 points.", "Band gap in the tuned hybrid, with spin–orbit coupling: 3.53 eV, direct, at Γ. Without the coupling the band gap is 3.54 eV."]}, "run_times": {"this_calculation": ["Our DFT code, r²SCAN DFPT permittivity and Born charges with their ground state (8 atoms, 5×5×5 k-mesh, 6×6×6 k-mesh for the field's response in a reduced basis): 89 s on 16 vCPUs (AMD EPYC).", "pydefect, image-charge correction: 1 s on 4 vCPUs (AMD EPYC).", "Our DFT code, PBE-based global hybrid single point with band energies (8 atoms, 75 k-points, bands at 5 k-points): 29 s on 16 vCPUs (Intel Xeon).", "Our DFT code, range-separated hybrid single point (8 atoms, 75 k-points): 13 s on 16 vCPUs (AMD EPYC).", "Our DFT code, r²SCAN+SOC single point with band energies (8 atoms, 36 k-points, with a search for the band edges over many further k-points): 39 s on 16 vCPUs (Intel Xeon).", "Our DFT code, PBE-based global hybrid+SOC single point (8 atoms, 75 k-points): 56 s on 16 vCPUs (AMD EPYC)."]}}